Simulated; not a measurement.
{"formula": "KNaLaNbO5", "space_group": "P4/nmm", "property": "point defect", "of": {"defect": "Pm on Na's site"}, "method": {"name": "HSE06 supercell at one k-point, with the atoms held where r²SCAN left them after a search in PBEsol, and corrected for its size, with the 4f electrons of Pm held in the core, as many as Pm³⁺ has", "program": "VASP 6.6.1, with our DFT code for the band gap and the permittivities, and pydefect 0.10.1 for the correction", "known_error": "This sort of defect wasn't checked systematically, but donors' levels deeper than 0.1 eV were 0.3 eV from measured ones on average, and anion vacancies' 0.5 eV; any level at which the 4f shell of Pm gains or loses an electron is missing, and so is any charge that needs one."}, "notes": ["Charges from +2 to −4 were calculated, in a supercell of 72 atoms whose images lie 11.6 Å apart. There, at one mean-value k-point, away from Γ, VASP relaxed 31 defect structures with PBEsol, and then, with r²SCAN, the best at each charge that the defect held. A relaxation stops, often at its first step in the second functional, once it is predicted to gain under 4 meV more in the first or 8 meV in the second, and that gain is counted. One that runs out of steps may have up to 50 meV left. The size correction (after Kumagai and Oba) uses a static permittivity of 13.7 to 13.9 by axis.", "The remaining notes are on the crystal's structure and ground state.", "In a wide-gap oxide of Ti, V, Nb, Ta, Mo or W, the gap in r²SCAN is typically 0 to 15% below the measured edge of absorption, by our tests."], "caution": "Some of these results are doubtful; see the notes after them.", "structure": {"origin_choice": 2, "cell": {"a": 5.796, "c": 8.271}, "sites": [["K", "2a", 0.75, 0.25, 0], ["Na", "2c", 0.25, 0.25, 0.2413], ["La", "2b", 0.75, 0.25, 0.5], ["Nb", "2c", 0.25, 0.25, 0.747], ["O", "2c", 0.25, 0.25, 0.9686], ["O", "8j", 0.0216, 0.0216, 0.6762]], "relaxed_in": "r²SCAN", "starting_structure": "a measured one from the Crystallography Open Database"}, "values": {"stable_charges": null, "transition_levels": null}, "ground_state": {"method": "r²SCAN", "program": "our DFT code", "energy_above_hull_meV_per_atom": 0, "magnetic_order": "none"}, "notes_on_the_results": {"notes": ["VASP then ran HSE06 on five of the defect's structures and on the perfect cell, with the atoms held. Those are the states that were stable in r²SCAN or might become so, and the hybrid hasn't tested any other charge. The valence-band top is the perfect cell's highest level, moved by r²SCAN's step from its k-point to the true top, and the gap of 5.1 eV is HSE06's by our DFT code.", "Its levels in HSE06 aren't settled, since not every run finished soundly.", "Counting from the valence-band top, the study from r²SCAN's energies, in the same gap, has (+2/+1) at 4.15 eV; (+1/0) at 4.51 eV.", "These further numbers aren't settled. By HSE06's own states, at +2, +1 and 0, (+2/+1) lies 0.78 eV below the conduction-band bottom, and (+1/0) lies 0.38 eV below the conduction-band bottom."]}, "run_times": {"this_property": ["Our DFT code, r²SCAN single point (18 atoms, 36 k-points): 7 s on 4 vCPUs (Intel Xeon 6975P-C).", "Our DFT code, HSE06 single point (18 atoms, 32 k-points): 42 s on 16 vCPUs (AMD EPYC).", "Our DFT code, r²SCAN single point with band energies (18 atoms, 64 k-points, bands at 4 k-points): 12 s on 4 vCPUs (AMD EPYC).", "Our DFT code, r²SCAN DFPT Γ-point phonons, permittivity and Born charges with their ground state (18 atoms, 36 k-points, further k-points of its own for the field's response): 37 s on 16 vCPUs (AMD EPYC).", "pydefect, finite-size charge corrections, 34 runs: 2 to 3 s each on 4 vCPUs (AMD EPYC), summing to 76 s.", "Its runs, timed or not, include those on the perfect crystal, and the semilocal search for the defect's structures."]}}